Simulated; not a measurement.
{"formula": "NiCu3Ga", "space_group": "Cmcm", "property": "optical response and colour of a metal", "method": {"name": "r²SCAN", "program": "dft", "known_error": "In our tests on 21 metals, its reflectance near 633 nm missed the measured one by 4 percentage points in the median, but by 19 to 28 in copper, TiN and AuAl₂, and in an earlier test by 38 in VN."}, "notes": ["The spectrum is that of independent particles, without local fields or spin–orbit coupling. The free electrons' damping isn't calculated, but taken as 0.1 eV. The transitions between bands are smeared by 0.1 eV, and their lifetimes, which would smooth peaks and dips, are left out.", "A reflectance is a flat surface's at normal incidence, and the colour is that of its mirror reflection in daylight. They and ε are means over polarisations. The film is free-standing and has that mean ε, and the sunlight is AM1.5G. The sphere is far smaller than the wavelength, and a value for a range is a mean over photon energy.", "r²SCAN puts the filled d bands of Cu too high, so any transitions from them begin too low, in a true metal by some tenths of an eV.", "The lowest plasmon is taken as the first energy at which ε₁ rises through zero with an ε₂ under 2, or under 5 if that zero is sharp. The strongest peak of energy loss can lie far higher. Over 8 eV ε₁ often grazes zero, so the plasmon can be many eV wide, and another zero could have counted. Its energy hasn't been tested against measurement."], "values": {"unscreened_plasma_energy_of_free_electrons_eV": 6.02, "least_unscreened_plasma_energy_over_polarisations_eV": 5.3, "polarisation_of_plasmon_and_onset": "along a", "lowest_plasmon_eV": 13.07, "interband_onset_eV": null, "reflectance_percent": {"450 nm": 58, "550 nm": 61, "633 nm": 63, "650 nm": 64}, "permittivity_at_633_nm": {"ε1": -9.3, "ε2": 18}, "interband_ε2": {"0.5 eV": 54, "0.75 eV": 35, "1 eV": 34, "1.25 eV": 31, "1.5 eV": 23, "2 eV": 17, "3 eV": 10, "5 eV": 7.9}, "plasmonic_quality_−ε1/ε2_at_633_nm": 0.53, "colour_CIELAB": {"L*": 82, "a*": 0, "b*": 3, "C*": 3}, "sunlight_absorbed_by_an_opaque_piece_percent": 31, "daylight_through_a_10_nm_film_percent": 25, "width_of_hyperbolic_range_eV": 0.0, "absorption_of_a_small_sphere_in_water_um2_per_um3": {"400 to 700 nm": 19, "700 to 1350 nm": 4.3}, "mean_interband_ε2_from_800_to_2500_nm": 34}, "structure": {"cell": {"a": 4.212, "b": 11.506, "c": 4.923}, "sites": [["Ni", "4c", 0, 0.1083, 0.25], ["Cu", "4c", 0, 0.5008, 0.25], ["Cu", "8f", 0, 0.3085, 0.5021], ["Ga", "4c", 0, 0.8873, 0.25]], "relaxed_in": "r²SCAN", "starting_structure": "a calculated one from the Alexandria database"}, "ground_state": {"method": "r²SCAN", "program": "dft", "energy_above_hull_meV_per_atom": 107, "magnetic_order": "none"}, "notes_on_the_results": {"notes": ["The free electrons' plasma energy is 6.02 eV (6.5 along a, 6.2 along b and 5.3 along c). The plasmon is given for light polarised along a, where the crystal conducts best. That polarisation's ε₁ first rises through zero at 4.17 eV, but with an ε₂ of 7.1 that is too damped to count as a plasmon. The lowest zero that is sharp, or has little loss, is the plasmon at 13.07 eV.", "For light polarised along a, the ε₂ of the transitions between bands is already over 1 at 0.3 eV, the lowest energy that is looked at, so no onset is given. A clear window, in which it stays under 1 just above the plasmon, is looked for only where the plasmon lies under 5 eV.", "At 633 nm, by axis, ε is −3.8 + 15i along a, −10 + 14i along b and −14 + 24i along c. Depending on the polarisation, it reflects 54% along a, 66% along b and 69% along c, a contrast of 15 points.", "The absorption of a small sphere of it in water has no strong, clear peak between 0.5 and 5 eV, but rises to 64 μm² per μm³ by 5 eV. The sphere's plasmon needs ε₁ near −3.5 and a small ε₂.", "From 4.17 eV to 4.53 eV, ε₁ is negative for one polarisation and positive for another, and that is the widest of several such stretches. But to count as hyperbolic it has to be larger in size than ε₂ in both, and no such range is 0.05 eV wide. Within that stretch it comes nearest at 4.32 eV, where ε is 0.76 + 7.9i along a, −0.32 + 8.0i along b and −2.9 + 6.6i along c."]}, "run_times": {"this_property": ["r²SCAN single point with independent-particle optics (10 atoms, 480 k-points, 240-point k-mesh for the optics, 139 bands, k·p interpolation between the k-points): 1.9 min on 4 vCPUs (Intel Xeon)."]}}